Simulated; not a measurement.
{"formula": "Ba3CuNb2O9", "space_group": "C2/m", "property": "refractive index and optical absorption", "method": {"name": "r²SCAN by independent particles, moved to HSE06's gap, without excitons, local fields, phonons or spin–orbit coupling", "program": "dft", "known_error": "We have no test on magnets, and in our tests on 54 other crystals with direct gaps over 1.2 eV, it missed the refractive index measured below the gap by 3% on average."}, "notes": ["The onsets share the error of HSE06's gap. In our tests on nine magnetic oxides of copper, HSE06's gap was always wider than the measured one, by 1.4 eV on average.", "The remaining notes are on the crystal's structure and ground state.", "r²SCAN can choose the wrong magnetic order, or give one to a crystal that really has none."], "caution": "Some of these results are doubtful; see the notes after them.", "structure": {"cell": {"a": 9.893, "b": 5.857, "c": 7.112, "beta": 92.64}, "sites": [["Ba", "2a", 0, 0, 0], ["Ba", "4i", 0.3359, 0, 0.3359], ["Cu", "2c", 0, 0, 0.5], ["Nb", "4i", 0.3295, 0, 0.8225], ["O", "2b", 0, 0.5, 0], ["O", "4e", 0.25, 0.25, 0], ["O", "4i", 0.1594, 0, 0.6723], ["O", "8j", 0.0937, 0.2628, 0.3227]], "relaxed_in": "r²SCAN", "starting_structure": "a calculated one from the Alexandria database"}, "values": {"refractive_index_at_long_wavelengths": 2.06, "electronic_permittivity": 4.26, "refractive_index_at_589_nm": 2.11, "refractive_index_at_589_nm_by_polarisation": {"at 25° from c": 2.09, "along b": 2.1, "at 28° from a": 2.13}, "birefringence_at_long_wavelengths": 0.037, "birefringence_at_589_nm": 0.041, "abbe_number": 33, "onset_of_direct_absorption_at_1_per_μm_eV": 3.62, "onset_above_band_gap_eV": 0.12, "onset_of_direct_absorption_at_10_per_μm_eV": 4.52, "direct_absorption_at_589_nm_per_μm": 0, "efficiency_of_an_ideal_solar_cell_0.5_μm_thick_by_direct_absorption_percent": 0.8}, "ground_state": {"method": "r²SCAN", "program": "dft", "energy_above_hull_meV_per_atom": 0, "magnetic_order": "antiferromagnetic"}, "notes_on_the_results": {"notes": ["Every transition is moved up by 2.58 eV, which makes the least direct gap 3.62 eV, as in HSE06. The band gap in HSE06 is 3.51 eV, and without phonons nothing is absorbed between the two.", "The transition across r²SCAN's least direct gap is weak: its Kane energy 2|p|²/m is 0.02 eV, as a mean over polarisations. No transition at that point up to 3.0 eV higher has a mean Kane energy of 1 eV.", "Some polarisation reaches 1 per μm at 3.62 eV, and each has done so by 4.29 eV. But they don't all reach it at once until 4.48 eV.", "Up to 11 eV, the mean ε₂, smoothed, has peaks of 0.55 at 3.7 eV, 0.87 at 4.6 eV, 0.94 at 5.2 eV and 6.2 at 7.5 eV.", "The shift exceeds the gap that it corrects, so the strength of the absorption near the edge is uncertain. Where that absorption is strong, the index is uncertain too, even at long wavelengths. In a magnet one shift for all transitions is crude, and those within an ion's own shell, which colour many such crystals, are missing.", "The remaining notes are on the crystal's structure and ground state.", "The crystal's relaxation began in space group P-3m1 with 15 atoms in the primitive cell, and didn't keep that symmetry.", "Without a U, the gap in r²SCAN of a compound with moments on an open d shell can be several times too narrow."]}, "run_times": {"this_property": ["HSE06 single point with band energies (30 atoms, 30 k-points, bands at 9 k-points, spin-polarised): 2.3 min on 16 vCPUs (AMD EPYC).", "r²SCAN single point with independent-particle optics, 2 runs (30 atoms, 108 k-points, spin-polarised): 93 s (1 k-point for the optics, 89 empty bands) and 29 min (139 empty bands) on 16 vCPUs (AMD EPYC).", "Together these used 8.8 vCPU-hours."]}}